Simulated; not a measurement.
{"formula": "MnZn2Al", "space_group": "P4/mmm", "property": "optical response and colour of a metal", "method": {"name": "r²SCAN", "program": "dft", "known_error": "In our tests on 21 metals, its reflectance near 633 nm missed the measured one by 4 percentage points in the median, but by 19 to 28 in copper, TiN and AuAl₂, and in an earlier test by 38 in VN."}, "notes": ["The spectrum is that of independent particles, without local fields or spin–orbit coupling. The free electrons' damping isn't calculated, but taken as 0.1 eV. The transitions between bands are smeared by 0.1 eV, and their lifetimes, which would smooth peaks and dips, are left out.", "A reflectance is a flat surface's at normal incidence, and the colour is that of its mirror reflection in daylight. They and ε are means over polarisations. The film is free-standing and has that mean ε, and the sunlight is AM1.5G. The sphere is far smaller than the wavelength, and a value for a range is a mean over photon energy.", "These are the figures of the magnetic order that is given, and can change much with that order. The plasma energy and colour can be far off if the moments are false.", "The lowest plasmon is taken as the first energy at which ε₁ rises through zero with an ε₂ under 2, or under 5 if that zero is sharp. The strongest peak of energy loss can lie far higher. Over 8 eV ε₁ often grazes zero, so the plasmon can be many eV wide, and another zero could have counted. Its energy hasn't been tested against measurement.", "The remaining notes are on the crystal's structure and ground state.", "r²SCAN can give a metal moments that are too large, or that the real one lacks, and can choose the wrong order."], "values": {"unscreened_plasma_energy_of_free_electrons_eV": 6.62, "least_unscreened_plasma_energy_over_polarisations_eV": 6.31, "polarisation_of_plasmon_and_onset": "none, as they are those of the mean ε", "lowest_plasmon_eV": 15.17, "interband_onset_eV": null, "reflectance_percent": {"450 nm": 50, "550 nm": 57, "633 nm": 57, "650 nm": 58}, "permittivity_at_633_nm": {"ε1": -3.6, "ε2": 19}, "interband_ε2": {"0.5 eV": 21, "0.75 eV": 17, "1 eV": 13, "1.25 eV": 17, "1.5 eV": 22, "2 eV": 19, "3 eV": 10, "5 eV": 12}, "plasmonic_quality_−ε1/ε2_at_633_nm": 0.19, "colour_CIELAB": {"L*": 80, "a*": -3, "b*": 6, "C*": 6}, "sunlight_absorbed_by_an_opaque_piece_percent": 38, "daylight_through_a_10_nm_film_percent": 24, "width_of_hyperbolic_range_eV": 0.0, "absorption_of_a_small_sphere_in_water_um2_per_um3": {"400 to 700 nm": 18, "700 to 1350 nm": 6.1}, "mean_interband_ε2_from_800_to_2500_nm": 17}, "structure": {"cell": {"a": 3.775, "c": 3.885}, "sites": [["Mn", "1a", 0, 0, 0], ["Zn", "2e", 0, 0.5, 0.5], ["Al", "1c", 0.5, 0.5, 0]], "relaxed_in": "r²SCAN", "starting_structure": "a calculated one from the Alexandria database"}, "ground_state": {"method": "r²SCAN", "program": "dft", "energy_above_hull_meV_per_atom": 0, "magnetic_order": "ferromagnetic"}, "notes_on_the_results": {"notes": ["The free electrons' plasma energy is 6.62 eV (6.8 across c and 6.3 along c). The mean ε₁ first rises through zero at 3.04 eV, but with an ε₂ of 10 that is too damped to count as a plasmon. The lowest zero that is sharp, or has little loss, is the plasmon at 15.17 eV.", "Up to 8 eV, the mean ε₂ of the transitions between bands has local peaks of 22 at 1.6 eV and 18 at 4.2 eV. It is already over 1 at 0.3 eV, the lowest energy that is looked at, so no onset is given. A clear window, in which it stays under 1 just above the plasmon, is looked for only where the plasmon lies under 5 eV.", "Between 0.5 and 5 eV, a small sphere of it in water absorbs with its most prominent peak at 3.04 eV, where its cross-section for each volume is 29 μm² per μm³ and ε is −0.24 + 10i for the polarisation that absorbs most. By 5 eV that cross-section has risen further, to 43. The sphere's plasmon needs ε₁ near −3.5 and a small ε₂.", "From 1.58 eV to 1.73 eV, ε₁ is negative for one polarisation and positive for another, and that is the widest of several such stretches. But to count as hyperbolic it has to be larger in size than ε₂ in both, and no such range is 0.05 eV wide. Within that stretch it comes nearest at 1.68 eV, where ε is −5.1 + 23i across c and 0.68 + 23i along c."]}, "run_times": {"this_property": ["r²SCAN single point with independent-particle optics (4 atoms, 3,888 k-points, 972-point k-mesh for the optics, 46 bands, k·p interpolation between the k-points, spin-polarised): 66 s on 4 vCPUs (AMD EPYC)."]}}